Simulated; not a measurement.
{"formula": "Fe2O3", "space_group": "R-3c", "property": "relaxed structure and ground state", "method": {"name": "vdW-DF2", "program": "VASP 6.6.1", "in_general": "The crystal is relaxed with density functional theory in VASP, a plane-wave PAW code, using vdW-DF2, a nonlocal van der Waals functional, with spin. DFT starts from a learned potential's guess (PET-MAD or PET-OMat) where that lies near the starting structure, and from the starting structure too where the guess goes far. A few collinear magnetic orders are tried wherever a moment survives, and the relaxation keeps the starting symmetry unless such an order lowers it. All this is at 0 K, for perfectly ordered crystals, without zero-point energy, spin–orbit coupling or a Hubbard U. VASP gives the energies, forces and stresses, and our own optimiser moves the atoms and the cell, with the stress corrected for the finite cutoff.", "caveats": ["This functional's exchange is a GGA's, which makes a magnetic insulator's gap far too narrow, or closes it. In our test rev-vdW-DF2 gave NiCl₂ 1.0 eV, where HSE06 gave 4.2."]}, "notes": ["This functional's exchange is a GGA's, which makes a magnetic insulator's gap far too narrow, or closes it. In our test rev-vdW-DF2 gave NiCl₂ 1.0 eV, where HSE06 gave 4.2."], "caution": "Some of these results are doubtful; see the notes after them.", "structure": {"cell": {"a": 5.106, "c": 14.126}, "sites": [["Fe", "12c", 0, 0, 0.1426], ["O", "18e", 0.3107, 0, 0.25]], "relaxed_in": "vdW-DF2", "starting_structure": "a measured one from the Crystallography Open Database", "before_relaxation": {"space_group": "R-3c", "cell": {"a": 5.036, "c": 13.747}, "sites": [["Fe", "12c", 0, 0, 0.1448], ["O", "18e", 0.3061, 0, 0.25]]}}, "values": {"volume_Å3_per_atom": 10.63, "density_g_per_cm3": 4.99, "formation_energy_eV_per_atom": -1.571, "band_gap_eV": 0.55, "least_direct_gap_eV": 0.57, "magnetic_order": "antiferromagnetic", "net_spin_moment_μB_per_formula_unit": 0.0, "largest_atomic_spin_moment_μB": 3.33}, "measured": ["Measured at an unlisted temperature: a = 5.036 Å and c = 13.747 Å (Maslen et al., Acta Crystallographica B, 1994; COD 2101167). The relaxed volume is 5.6% larger. In the measured cell, the relaxed fractional coordinates put every atom within 0.03 Å of its measured place."], "notes_on_the_results": {"notes": ["Relaxed Fe₂O₃: space group R-3c, 10 atoms in the primitive cell, 10.63 Å³ per atom, 4.99 g/cm³", "Neighbours: Fe has 6 O (3 at 1.95 and 3 at 2.20 Å) [FeO₆ octahedron, uneven bonds, angles 78 to 103°]. O has 4 Fe (2 at 1.95 and 2 at 2.20 Å, the nearest two 121° apart). The shortest Fe–Fe distance is 3.03 Å.", "Formation energy: −1.571 eV per atom, from ferromagnetic bcc Fe (space group Im-3m) and O₂ molecules.", "Magnetism: undecided, since the states that were compared may fill their orbitals differently. The results here are for the one that ends lowest, which is antiferromagnetic, with no net moment. Spins are opposed in 1/4 of the Fe–Fe pairs at 3.03 Å and in all at 3.39 Å. The spins form (101) layers 0.9 to 1.2 Å apart, two up and two down. The moments within atomic spheres, whose radii are about 0.4 of each atom's shortest bond and so grow with it, are Fe ±3.33 μB.", "This is the lowest state found from 28 collinear starts. On one structure close to the final one, rougher runs with fewer k-points give the states these energies in meV per Fe, by the share of Fe–Fe pairs that are opposed: this order (1/4 at 3.05 Å and all at 3.79 Å), −501; half at 3.05 Å and 2/3 at 3.79 Å, −359; all at 3.05 Å and none at 3.79 Å, −318; 3/4 at 3.05 Å and all at 3.79 Å, −272; parallel, 0. With each relaxed and with the full k-points, this state lies 154 meV per Fe below parallel spins. The list leaves out further states, from −133 up. In the list, the states at −359, −272 and 0 are metals.", "The starting symmetry leaves electrons in a partly filled degenerate level, which this order's lower symmetry splits. Parallel spins weren't found with it split alike, so the difference between the two isn't a coupling of spins alone, and isn't counted as one.", "Band gap (vdW-DF2): 0.55 eV, indirect, from a point near k = (0.15, 0.45, 0.13) to a point near k = (0.03, 0.52, 0.06). At their nearest, the two edges' k-points lie 0.22 Å⁻¹ apart. The least direct gap is 0.57 eV, at a point near k = (0.11, 0.47, 0.17). Here k is in the reciprocal axes of the conventional cell."]}, "run_times": {"this_calculation": ["VASP, vdW-DF2 single point, 27 runs (10 atoms): from 45 s (162 k-points, light settings) to 27 min (162 k-points, spin-polarised, light settings) on 16 vCPUs, summing to 2.4 h.", "VASP, vdW-DF2 single point, 12 runs (spin-polarised): from 2.5 min (20 atoms, 64 k-points, light settings) to 43 min (20 atoms, 100 k-points, light settings) on 32 vCPUs, summing to 3.6 h.", "The learned potential PET-OMat, finite-difference Hessian to precondition DFT's relaxation, 6 runs: from 6 s (10 atoms) to 14 s (20 atoms) on 4 vCPUs (AMD EPYC), summing to 64 s.", "VASP, vdW-DF2 relaxation, 5 runs (10 atoms, spin-polarised): from 4.8 min (6×6×6 k-mesh, 3 steps) to 53 min (6×6×6 k-mesh, 7 steps) on 16 vCPUs, summing to 2.2 h.", "VASP, vdW-DF2 relaxation (20 atoms, 96 k-points, spin-polarised, 7 steps): 30 min on 32 vCPUs (AMD EPYC).", "VASP, vdW-DF2 single point with band energies (10 atoms, 6×6×6 k-mesh, bands at 415 k-points, spin-polarised): 14 min on 16 vCPUs (AMD EPYC).", "Together these used 209 vCPU-hours."]}}